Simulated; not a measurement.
{"formula": "Cs2CuCdBr5", "space_group": "Cmc2_1", "property": "orbital make-up of the electronic states", "method": {"name": "r²SCAN+rVV10, with Löwdin's projections of the states", "program": "our DFT code", "known_error": "In our tests on 61 crystals, our DFT code and VASP agreed within 0.05 eV on a centre and 1 point on a share nine times in ten, but another choice of orbitals often changes a share by 10 to 60% of itself, and typically moves a centre by 0.1 eV, or by 0.3 for an early metal's d and 0.7 for a metal's p."}, "notes": ["Our DFT code projects the states on free atoms' orbitals, made orthogonal by Löwdin's method, and our own script averages over energy, so counts and shares are approximate.", "A shell's centre is the mean energy of the middle 80% of its filled states, over all its element's atoms, and its marks are the means around their 10% and 90% points. Its count includes its share of the bonds, so a formally empty shell has one too.", "In our tests against measurement (in arXiv:1505.05245 and arXiv:2007.11150), r²SCAN put the d states of Zn and Cd 1.6 to 3.2 eV too high.", "Energies are from the valence-band top, and states are counted down to −12 eV, or −17 for Cs 5p, Cd 4d and Br 4p. A shell may have gaps between its marks, so its centre is a mean and needn't be a level. Weight in a distant band can pull a mark far out, and the centre too.", "The shares of the highest filled and the lowest empty state are means over any states that are degenerate with them. Those within 0.3 eV can differ, since a flatter band nearby can outweigh that state.", "The empty d shell of Cs isn't projected on, so the other atoms' shares take in part of that weight.", "These states are calculated without spin–orbit coupling, which would split Br 4p and Cs 5p.", "The remaining notes are on the crystal's structure and ground state.", "r²SCAN binds monovalent Cu in halides too weakly against divalent Cu and the metal, by 0.3 to 0.5 eV for each Cu atom in our tests against measurement. So it makes the real CuCl, CuBr and CuI unstable, and halides with less Cu too stable.", "r²SCAN+rVV10 puts Cu's and Ag's filled d levels too high, so such a compound's gap is typically 1 to 2 eV too narrow, and can close."], "caution": "Some of these results are doubtful; see the notes after them.", "structure": {"cell": {"a": 4.275, "b": 20.929, "c": 13.877}, "sites": [["Cs", "4a", 0, 0.1134, 0], ["Cs", "4a", 0, 0.1271, 0.393], ["Cu", "4a", 0, 0.4228, 0.2565], ["Cd", "4a", 0, 0.2131, 0.6786], ["Br", "4a", 0, 0.0811, 0.6646], ["Br", "4a", 0, 0.2823, 0.0462], ["Br", "4a", 0, 0.3047, 0.317], ["Br", "4a", 0, 0.3397, 0.6959], ["Br", "4a", 0, 0.4954, 0.3872]], "relaxed_in": "r²SCAN+rVV10", "starting_structure": "a calculated one from the Alexandria database"}, "values": {"filled_shells": {"Cs 5p": {"electrons_per_atom": 6.0, "centre_eV": -8.43, "lower_mark_eV": -8.7, "upper_mark_eV": -8.1}, "Cu 3d": {"electrons_per_atom": 9.9, "centre_eV": -0.64, "lower_mark_eV": -2.5, "upper_mark_eV": -0.2}, "Cd 4d": {"electrons_per_atom": 10.0, "centre_eV": -9.01, "lower_mark_eV": -9.1, "upper_mark_eV": -8.9}, "Br 4p": {"electrons_per_atom": 5.7, "centre_eV": -3.21, "lower_mark_eV": -4.8, "upper_mark_eV": -2.1}}, "shares_within_0.3_eV_of_the_valence_band_top_percent": {"Cu 3d": 77, "Br 4p": 20, "the rest": 2}, "shares_within_0.3_eV_of_the_conduction_band_bottom_percent": {"Br 4p": 20, "Cu 3d": 1, "the rest": 80}, "shares_of_the_highest_filled_state_percent": {"Cu 3d": 75, "Br 4p": 24, "the rest": 1}, "shares_of_the_lowest_empty_state_percent": {"Br 4p": 16, "Cu 3d": 1, "the rest": 83}}, "ground_state": {"method": "r²SCAN+rVV10", "program": "our DFT code", "energy_above_hull_meV_per_atom": 46, "magnetic_order": "none"}, "notes_on_the_results": {"notes": ["The highest energy at which Cs 5p holds most of the states is −8.10 eV, and the next band begins 2.55 eV above that.", "The rest of the states lies in shells that aren't named, such as most elements' outer s, or in no orbital, as between the atoms. At the conduction-band bottom it is so large that the named shells are a poor description. Most metals' empty p shells aren't projected on, so their neighbours' counts and shares take in part of that weight."]}, "run_times": {"this_property": ["Our DFT code, r²SCAN+rVV10 single point with density of states (18 atoms, 108 k-points, 676-point k-mesh for the density of states): 4.3 min on 16 vCPUs (Intel Xeon)."]}}